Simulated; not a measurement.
{"step": "AlHF2* → AlF2* + H*", "face": "Ir(111)", "about": "Part of a network of reactions for the thermal atomic layer deposition of Ir on itself. The slab was cut from the crystal at rev-vdW-DF2's lattice (a = 3.859 Å), and is 11.1 Å thick, with its lowest 67% of atoms held. In rev-vdW-DF2's tests of this slab with Cl, CO and an adatom, a finer k-mesh than the energies' moved an energy of adsorption by up to 0.02 eV (1.0%), a wider cell (where the site was the same) by 0.05 eV (2.3%), and more held layers by 0.06 eV (2.9%), where the percentages are of those energies' mean size.", "method": "Plane-wave PAW DFT in our DFT code. rev-vdW-DF2 made the structures and vibrations, from starts that learned potentials proposed, and r²SCAN+rVV10, optB88-vdW and RPBE are single points on those structures. optB88-vdW is close kin to rev-vdW-DF2, so their agreement shows little, and RPBE has no dispersion, so it binds large fragments too weakly. A star marks what is adsorbed. Each fragment is alone in its cell on a clean face, where a film that grows is crowded and rough. Energies are electronic, with no zero-point energy unless they say so. The slab is Ir96, with its lowest 64 atoms held, in a cell of 1.03 nm² by 27.5 Å, with a dipole correction. Its k-mesh is 2×2 shifted for structures and 3×3 shifted for energies, which are extrapolated from a Gaussian smearing of 0.2 eV. Each energy had a search for lower electronic states. rev-vdW-DF2's also tested for a magnet, and the other methods have spin only where it found one. Wavenumbers are with the slab held still, so by the reduced mass the stretch of a bond to one of its atoms is too low, by up to about half where that atom is much the lighter. Reactants and products are each at their lowest found, and apart, from runs that aren't among those timed here. Free molecules and solids were relaxed in rev-vdW-DF2 too, in cells and meshes of their own, and each method has one cutoff for them and the slab. Atoms count as bonded within 1.22 times the sum of their covalent radii plus 0.1 Å, and hollows of different stacking aren't told apart.", "search": "The learned potential PET-MAD began 18 scans and 40 guesses with the bonds half made, and refined the lowest, which it also tried at 24 other places. Another learned potential climbed from 32 copies of the lowest tops. DFT tried 2 of the lowest paths, and a lower one may exist. Moves between sites and conformers are taken to be faster than the step. One calculator jumped between all these structures, which is the likely cause of any warning on its trajectory's energy.", "known_errors": ["Against 15 barriers of small molecules on Ru, Rh, Ir and NiAl, derived from measurements (three are those of functionals that match molecular beams, one of them RPBE), the mean absolute error was 0.41 eV (46% of the mean size) in rev-vdW-DF2, 0.50 (55%) in r²SCAN+rVV10, 0.35 (39%) in optB88-vdW and 0.16 (18%) in RPBE. On average rev-vdW-DF2 put the 7 from the gas 0.56 eV (77%) too low, the 5 splittings on the surface 0.29 eV (31%) too low and the 3 recombinations 0.28 eV (22%) too high. In rev-vdW-DF2, 29 differences between them of over 0.2 eV (0.87 on average) were 58% off, and 86% had the right sign. So rev-vdW-DF2 missed our pass mark (0.2 eV and 25%, with differences under 50% off and 85% right in sign). RPBE met it. Trends between faces are barely tested. No measured case had a halogen, a precursor or a large ligand, or was on Mo or a silicide.", "In all 26 whole reactions that were checked against tabulated enthalpies (of metal halides, carbonyls and RuO₄), all four methods put the way from the gaseous precursor to the film too far uphill, by a mean 1.6 to 1.9 eV a molecule (47% to 57% of the mean size). Their spread doesn't show this error, and how it's shared among the steps is unknown.", "A random 162 steps were searched again on PET-MAD alone, about three times as hard and from another seed. In rev-vdW-DF2 its top was over 0.1 eV lower (about 14% of a typical barrier) in 24, and that much higher in 11. Only 10 of the lower ones were converged saddles that lead to the products, and those were at most 0.5 eV lower.", "As a test of the program alone, VASP made r²SCAN+rVV10 single points on the same structures for 1099 steps of smaller fragments without spin. Its barriers differed from our DFT code's by a mean 0.004 eV (0.6% of their mean size), and by at most 0.03."], "outcome": "In DFT a rough band between a minimum of the reactants and one of the products showed no saddle above both, so the top is the highest minimum on it.", "top_above_the_reactants_eV": {"rev-vdW-DF2": 0.19, "r²SCAN+rVV10": 0.23, "optB88-vdW": 0.23, "RPBE": 0.2, "range": "0.04 eV, 19% of their mean size (0.04 eV without RPBE)"}, "top_above_the_free_molecule_eV": {"rev-vdW-DF2": -2.39, "r²SCAN+rVV10": -2.89, "optB88-vdW": -2.3, "RPBE": -1.75, "range": "1.14 eV, 49% of their mean size (0.59 eV without RPBE)", "signs": "agree"}, "reaction_energy_eV": {"rev-vdW-DF2": 0.12, "r²SCAN+rVV10": 0.17, "optB88-vdW": 0.12, "RPBE": 0.13, "range": "0.05 eV, 37% of their mean size (0.05 eV without RPBE)", "signs": "agree"}, "rates": {"about": "By transition-state theory, at kT/h over the highest in free energy of the top and the two sides, with no tunnelling, diffusion or count of equivalent paths. Where two fragments meet, a constant is per site, and is to be multiplied by both coverages. The adsorbate's atoms vibrate harmonically on a rigid slab, with imaginary modes and those under 50 cm⁻¹ raised to that, which understates the entropy of what is loosely bound.", "°C": [200, 300, 400], "forward": {"rev-vdW-DF2_zero_point_change_to_the_top_eV": -0.06, "rev-vdW-DF2_prefactor_over_the_top_at_300_°C_per_s": "2.7e+13", "log10_rate_constant_per_s": {"rev-vdW-DF2": [12.0, 12.3, 12.6], "r²SCAN+rVV10": [11.5, 11.9, 12.2], "optB88-vdW": [11.6, 12.0, 12.3], "RPBE": [11.8, 12.2, 12.5], "range": [0.5, 0.4, 0.4], "range_without_RPBE": [0.5, 0.4, 0.4]}}, "backward": {"rev-vdW-DF2_zero_point_change_to_the_top_eV": -0.05, "rev-vdW-DF2_prefactor_over_the_top_at_300_°C_per_s": "1.4e+13", "log10_rate_constant_per_s": {"rev-vdW-DF2": [12.8, 13.0, 13.1], "r²SCAN+rVV10": [12.9, 13.0, 13.1], "optB88-vdW": [12.4, 12.6, 12.8], "RPBE": [12.8, 12.9, 13.0], "range": [0.5, 0.4, 0.3], "range_without_RPBE": [0.5, 0.4, 0.3]}}, "from_the_gas": {"about": "Of an ideal gas that is trapped at every collision, and then either leaves or takes this step, on 15 sites a nm².", "collisions_per_site_and_s_at_10_Pa": [9900.0, 9000.0, 8300.0], "log10_chance_per_collision": {"rev-vdW-DF2": [0.0, 0.0, 0.0], "r²SCAN+rVV10": [0.0, 0.0, 0.0], "optB88-vdW": [0.0, 0.0, 0.0], "RPBE": [0.0, 0.0, 0.0], "range": [0.0, 0.0, 0.0], "range_without_RPBE": [0.0, 0.0, 0.0]}}}, "in_rev-vdW-DF2": {"apart": {"AlHF2*": "Al to 3 Ir; H to 1 Ir", "AlF2*": "Al to 3 Ir", "H*": "H to 1 Ir"}, "along_the_path": {"before": {"eV_against_the_top_on_the_structures_mesh": -0.17, "parting_Al1–H4_Å": 2.06, "bonded": "Al to 3 Ir; H to 1 Ir"}, "top": {"eV_against_the_top_on_the_structures_mesh": 0.0, "parting_Al1–H4_Å": 3.1, "bonded": "Al to 3 Ir; H to 2 Ir"}, "after": {"eV_against_the_top_on_the_structures_mesh": 0.0, "parting_Al1–H4_Å": 3.1, "bonded": "Al to 3 Ir; H to 2 Ir"}}, "at_the_top": {"bonds_to_the_slab_Å": {"Al1–Ir(s)": [2.54, 2.54, 2.92], "H4–Ir(s)": [1.79, 1.96]}, "own_bonds_Å": {"Al1–F2": 1.66, "Al1–F3": 1.71}, "bader_charge_e": 0.53, "bader_charges_e": {"Al1": 2.35, "F2": -0.86, "F3": -0.83, "H4": -0.12}, "work_function_eV": {"clean": 5.75, "with_it": 6.3}, "d_band_centre_of_the_bonded_atoms_when_clean_eV": -2.13, "largest_move_of_a_slab_atom_Å": 0.08, "wavenumbers_cm-1": "47 73 101 115 166 180 302 317 503 662 832 1297", "structure_Å": "Al1 0.00 0.00 2.15; F2 0.02 -1.00 3.47; F3 -0.02 1.67 2.52; H4 -2.71 -1.09 1.11; Ir(s) -1.42 -0.40 0.08; Ir(s) 1.36 -0.41 0.04; Ir(s) -0.05 2.00 0.02; Ir(s) -4.18 -0.38 0.02"}}, "notes": ["No barrier was sought between the gas and its adsorbed state."], "doubts": ["Some of these results are doubtful; see the notes after them."], "notes_on_the_results": {"doubts": ["AlHF2* is 1.48 eV higher in rev-vdW-DF2 in the lowest pose found with no bond past the usual limit."]}, "run_times": ["a search for a fragment's poses with the learned potential PET-MAD (100 atoms): 545 s on 16 vCPUs (AMD EPYC).", "a search for a step's saddles with the learned potential PET-MAD (100 atoms): 1,309 s on 16 vCPUs (Intel Xeon).", "rev-vdW-DF2 search for a saddle and its ends in our DFT code, with the learned potential PET-MAD choosing the steps (100 atoms): 996 s on 16 vCPUs (AMD EPYC).", "rev-vdW-DF2 relaxation of a slab in our DFT code (96 atoms): 58 s on 16 vCPUs (AMD EPYC).", "rev-vdW-DF2 single point on a slab in our DFT code, with a search for lower electronic states, 3 runs (96 to 100 atoms): 30 to 476 s each on 16 vCPUs (AMD EPYC).", "r²SCAN+rVV10 single point on a slab in our DFT code, with a search for lower electronic states, 2 runs (96 to 100 atoms): 206 to 312 s each on 16 vCPUs (AMD EPYC, Intel Xeon).", "optB88-vdW single point on a slab in our DFT code, with a search for lower electronic states, 2 runs (96 to 100 atoms): 52 to 90 s each on 16 vCPUs (AMD EPYC).", "RPBE single point on a slab in our DFT code, with a search for lower electronic states, 2 runs (96 to 100 atoms): 39 to 117 s each on 16 vCPUs (AMD EPYC, Intel Xeon).", "searches for saddles and their ends with a learned potential, and not DFT (100 atoms): 15 s on one shared H100.", "rev-vdW-DF2 force constants of an adsorbate by finite differences in our DFT code (100 atoms): 535 s on 16 vCPUs (AMD EPYC)."]}